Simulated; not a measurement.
{"formula": "BeSiN2", "space_group": "Pna2_1", "property": "surface energy and band edges", "of": {"face": "(0 1 0)", "termination": "BeSiN2, with BeSiN2 at 1.44 Å beneath it as cut"}, "method": {"name": "r²SCAN on a slab, with HSE06 for the band edges that are marked so", "program": "dft", "known_error": "In our tests on ten faces, ionisation energies were on average 0.4 eV off in HSE06 and 0.8 in r²SCAN, and up to 1.1 and 1.7 too low (MgO), and seven faces' affinities 0.3 and 0.4 eV off on average, and up to 0.9 and 1.2; the surface energy is untested."}, "notes": ["The band edges are the crystal's own, and leave out the face's states in the gap.", "The cut breaks 8.6 Be–N (1.76 Å) and 8.6 Si–N (1.74 Å) bonds per nm², for the two new faces together.", "The slab is bare and stoichiometric. A learned potential (PET-OMat) chose its cut and starting positions, from which r²SCAN relaxed it, with its middle held. A reconstruction may have been missed.", "The remaining notes are on the crystal's structure and ground state.", "The gap in r²SCAN is typically 20 to 30% too narrow, by our tests."], "caution": "Some of these results are doubtful; see the notes after them.", "structure": {"cell": {"a": 4.971, "b": 5.741, "c": 4.673}, "sites": [["Be", "4a", 0.083, 0.1252, 0], ["Si", "4a", 0.0851, 0.625, -0.0003], ["N", "4a", 0.0847, 0.1281, 0.3795], ["N", "4a", 0.079, 0.6221, 0.374]], "relaxed_in": "r²SCAN", "starting_structure": "a measured one from the Crystallography Open Database", "slab": {"atoms": 48, "thickness_A": 17.2, "surface_cell": {"a": 4.67, "b": 4.97, "gamma": 90.0}}}, "values": {"surface_energy_J_per_m2": 2.57, "ionisation_energy_eV": 7.05, "electron_affinity_eV": 1.25, "ionisation_energy_hse06_eV": 7.58, "electron_affinity_hse06_eV": 1.08, "gap_at_face_eV": 4.2, "filled_surface_states_above_valence_top_eV": 0.43, "empty_surface_states_below_conduction_bottom_eV": 1.17, "tensile_surface_stress_averaged_over_directions_N_per_m": -1.1, "outer_atoms_move_out_from_slab_middle_A": {"N": -0.02, "Si": -0.24, "Be": -0.19}}, "ground_state": {"method": "r²SCAN", "program": "dft", "energy_above_hull_meV_per_atom": 0, "magnetic_order": "none"}, "notes_on_the_results": {"notes": ["Those states suggest that broken Si–N bonds are left dangling, and a face that rebonds can have a far lower energy and other band edges."]}, "run_times": {"this_property": ["The learned potential PET-OMat, first guess at the structure, which DFT may not use (16 atoms): 15 s on 4 vCPUs (AMD EPYC).", "The learned potential PET-OMat, screening and relaxations of candidate slabs, 4 runs (at most 128 atoms): from 53 s (1 face) to 6.6 min (13 faces) on 16 vCPUs (AMD EPYC), summing to 12 min.", "r²SCAN relaxation in a fixed cell, 6 runs (cell with vacuum): from 37 s (32 atoms, 16 k-points, 4 steps) to 68 s (80 atoms, 12 k-points, 4 steps) on 16 vCPUs, summing to 5.2 min.", "r²SCAN single point, 7 runs: from 13 s (16 atoms, 100 k-points) to 65 s (32 atoms, 25 k-points, cell with vacuum) on 4 vCPUs (Intel Xeon), summing to 3.6 min.", "r²SCAN single point, 8 runs: from 10 s (48 atoms, 15 k-points, cell with vacuum) to 5.5 min (80 atoms, 96 k-points, cell with vacuum) on 16 vCPUs, summing to 9.2 min.", "r²SCAN single point with band energies, 3 runs (cell with vacuum): from 41 s (48 atoms, 25 k-points, bands at 38 k-points) to 2.1 min (80 atoms, 15 k-points, bands at 22 k-points) on 16 vCPUs (AMD EPYC), summing to 4.6 min.", "r²SCAN single point with band energies (16 atoms, 54 k-points, bands at 1 k-point): 11 s on 4 vCPUs (Intel Xeon).", "HSE06 single point with band energies (16 atoms, 54 k-points, bands at 3 k-points): 19 s on 16 vCPUs (AMD EPYC).", "HSE06 single point, 3 runs (cell with vacuum): from 40 s (32 atoms, 9 k-points) to 2.5 min (48 atoms, 9 k-points) on 16 vCPUs (AMD EPYC), summing to 5.3 min.", "Together these used 10 vCPU-hours.", "These runs were for 4 cuts of its faces together."]}}